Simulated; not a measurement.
{"formula": "AgInSeS", "space_group": "I2_12_12_1", "property": "point defect", "of": {"defect": "S vacancy"}, "method": {"name": "HSE06 supercell at one k-point, with the atoms held where r²SCAN+rVV10 left them after a search in PBEsol, and corrected for its size", "program": "VASP 6.6.1, with our DFT code for the band gap and the permittivities, and pydefect 0.10.1 for the correction", "known_error": "Seven anion vacancies' levels were 0.5 eV from measured ones on average."}, "notes": ["Charges from +2 to −2 were calculated, in a supercell of 48 atoms whose images lie 11.2 Å apart. There, at one mean-value k-point, away from Γ, VASP relaxed 13 defect structures with PBEsol, and then, with r²SCAN+rVV10, the best at each charge that the defect held. A relaxation stops, often at its first step in the second functional, once it is predicted to gain under 4 meV more in the first or 8 meV in the second, and that gain is counted. One that runs out of steps may have up to 50 meV left. The size correction (after Kumagai and Oba) uses a static permittivity taken as 10.3 to 10.7 by axis. In our DFT code's perturbation theory with r²SCAN a polar vibration is too near zero in frequency to fix the permittivity, and that vibration is taken as real and very soft.", "The remaining notes are on the crystal's structure and ground state.", "r²SCAN+rVV10 puts Cu's and Ag's filled d levels too high, so such a compound's gap is typically 0.6 to 1.1 eV too narrow, and can close."], "values": {"host_band_gap_eV": 1.23, "stable_charges": [2, 0], "further_charges_may_be_stable": true, "transition_levels": [{"charges": "+2/0", "above_valence_band_eV": 0.44, "below_conduction_band_eV": 0.79}]}, "structure": {"cell": {"a": 5.875, "b": 6.081, "c": 11.544}, "sites": [["Ag", "4c", 0, 0.25, 0.1054], ["In", "4c", 0, 0.25, 0.6253], ["Se", "4a", 0.757, 0, 0.25], ["S", "4b", 0.25, 0.9792, 0]], "relaxed_in": "r²SCAN+rVV10", "starting_structure": "a calculated one from the Materials Project"}, "ground_state": {"method": "r²SCAN+rVV10", "program": "our DFT code", "energy_above_hull_meV_per_atom": 5, "magnetic_order": "none"}, "notes_on_the_results": {"notes": ["VASP then ran HSE06 on five of the defect's structures and on the perfect cell, with the atoms held. Those are the states that were stable in r²SCAN or might become so, and the hybrid hasn't tested any other charge. The valence-band top is the perfect cell's highest level, moved by r²SCAN's step from its k-point to the true top, and the gap of 1.2 eV is HSE06's by our DFT code.", "As the Fermi level rises through the gap, the defect's charge goes from +2 to 0. (+2/0) lies 0.44 eV above the valence-band top and 0.79 eV below the conduction-band bottom. It takes more than one electron at once, and there the charge +1 lies at most 0.44 eV higher (which is what a free hole adds to the charge of 0), so the size of any negative U isn't known. No negative state was found to be stable in the gap (though the crossing (0/−1) lies only 0.13 eV inside the conduction band).", "Counting from the valence-band top, the study from r²SCAN+rVV10's energies, in the same gap, has (+2/0) at 0.28 eV.", "At a charge of +2, its 2 nearest In (at first 2.49 Å away) move about 0.85 Å outwards, and its 2 nearest Ag (at first 2.52 Å away) move about 0.85 Å outwards. At a charge of 0, its 2 nearest In (at first 2.49 Å away) move about 0.5 Å inwards, and its 2 nearest Ag (at first 2.52 Å away) move about 0.7 Å inwards."]}, "run_times": {"this_property": ["Our DFT code, r²SCAN single point, 2 runs (8 atoms): 9 s (48 k-points) and 16 s (200 k-points) on 4 vCPUs (AMD EPYC).", "Our DFT code, r²SCAN single point with band energies, 2 runs (8 atoms, 128 k-points): 13 s (bands at 4 k-points) and 28 s (bands at 115 k-points) on 4 vCPUs (AMD EPYC).", "Our DFT code, HSE06 single point with band energies (8 atoms, 75 k-points, bands at 1 k-point): 75 s on 16 vCPUs (AMD EPYC).", "Our DFT code, r²SCAN single point with band energies (8 atoms, 5×5×5 k-mesh, bands at 4 k-points): 16 s on 4 vCPUs (Intel Xeon 6975P-C).", "Our DFT code, r²SCAN DFPT Γ-point phonons, permittivity and Born charges with their ground state (8 atoms, 200 k-points, further k-points of its own for the field's response): 50 s on 16 vCPUs (AMD EPYC).", "Our DFT code, r²SCAN DFPT Γ-point phonons with their ground state (8 atoms, 720 k-points): 64 s on 16 vCPUs (AMD EPYC).", "pydefect, finite-size charge corrections, 18 runs: 2 to 3 s each on 4 vCPUs, summing to 49 s.", "Its runs, timed or not, include those on the perfect crystal, and the semilocal search for the defect's structures."]}}